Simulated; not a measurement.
{"formula": "AgIrVO6", "space_group": "P-31c", "property": "altermagnetism and spin splitting", "method": {"name": "r²SCAN", "program": "dft", "known_error": "Its classing of a given order agreed with a second analysis for all 137 antiferromagnets in our tests, so it is as sure as the calculated order and structure."}, "notes": ["These values belong to the calculated collinear order, which may well not be the real one, and another order would have others.", "The values leave out spin–orbit coupling.", "The remaining notes are on the crystal's structure and ground state.", "Without a U, r²SCAN can turn an insulating oxide or halide with moments into a metal.", "The magnetic orders were compared without spin–orbit coupling, which is strong on Ir, and can change which is lowest.", "r²SCAN can give a metal moments that are too large, or that the real one lacks, and can choose the wrong order."], "caution": "The crystal's structure or ground state is in some doubt; see the notes after the results.", "values": {"is_altermagnet": false, "largest_spin_moment_within_a_sphere_μB": 0.82}, "structure": {"cell": {"a": 5.063, "c": 9.435}, "sites": [["Ag", "2b", 0, 0, 0], ["Ir", "2c", "1/3", "2/3", 0.25], ["V", "2d", "2/3", "1/3", 0.25], ["O", "12i", 0.0072, 0.3778, 0.6395]], "relaxed_in": "r²SCAN", "starting_structure": "a calculated one from the Alexandria database"}, "ground_state": {"method": "r²SCAN", "program": "dft", "energy_above_hull_meV_per_atom": 102, "magnetic_order": "antiferromagnetic"}, "notes_on_the_results": {"notes": ["In the calculated order, spins are opposed in 2/3 of the Ir–Ir pairs at 5.06 Å and in 1/3 at 5.55 Å. The real crystal's pattern can be another.", "It isn't an altermagnet, since a translation takes one spin's atoms to the other's, which makes the two spins' bands the same at every k-point. None of the orders that were searched is one.", "The remaining notes are on the crystal's structure and ground state.", "In its magnetic order, a distortion shifts atoms by up to 0.03 Å, which is averaged out in the structure that is given."]}}